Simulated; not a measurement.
{"formula": "Nb6WMo", "space_group": "Amm2", "property": "orbital make-up of the electronic states", "method": {"name": "r²SCAN, with Löwdin's projections of the states", "program": "our DFT code", "known_error": "In our tests on 61 crystals, our DFT code and VASP agreed within 0.05 eV on a centre and 1 point on a share nine times in ten, but another choice of orbitals often changes a share by 10 to 60% of itself, and typically moves a centre by 0.1 eV, or by 0.3 for an early metal's d and 0.7 for a metal's p."}, "notes": ["Our DFT code projects the states on free atoms' orbitals, made orthogonal by Löwdin's method, and our own script averages over energy, so counts and shares are approximate.", "A shell's centre is the mean energy of the middle 80% of its filled states, over all its element's atoms, and its marks are the means around their 10% and 90% points. Its count includes its share of the bonds, so a formally empty shell has one too.", "Energies are from the Fermi level, and states are counted down to −17 eV. A shell may have gaps between its marks, so its centre is a mean and needn't be a level. Weight in a distant band can pull a mark far out, and the centre too.", "Densities of states are of both spins, and are converged to about 5%, except beside narrow peaks and in dips. Those at the Fermi level are averaged over about 0.1 eV, so beside a steep edge they take in its tail.", "The rest of the states lies in shells that aren't named, such as most elements' outer s, or in no orbital, as between the atoms. Most metals' empty p shells aren't projected on, so their neighbours' counts and shares take in part of that weight.", "These states are calculated without spin–orbit coupling, which would split W 5d."], "structure": {"cell": {"a": 4.673, "b": 6.535, "c": 9.088}, "sites": [["Nb", "2a", 0, 0, 0], ["Nb", "2b", 0.5, 0, 0.2479], ["Nb", "4d", 0, 0.2451, 0.7481], ["Nb", "4e", 0.5, 0.2462, 0.498], ["W", "2a", 0, 0, 0.4968], ["Mo", "2b", 0.5, 0, 0.7475]], "relaxed_in": "r²SCAN", "starting_structure": "a calculated one from the Alexandria database"}, "values": {"filled_shells": {"Nb 4d": {"electrons_per_atom": 4.2, "centre_eV": -1.81, "lower_mark_eV": -3.6, "upper_mark_eV": -0.4}, "W 5d": {"electrons_per_atom": 4.9, "centre_eV": -1.91, "lower_mark_eV": -3.5, "upper_mark_eV": -0.5}, "Mo 4d": {"electrons_per_atom": 5.2, "centre_eV": -1.88, "lower_mark_eV": -3.5, "upper_mark_eV": -0.5}}, "states_at_the_fermi_level_per_eV_per_atom": 1.03, "mean_states_per_eV_per_atom_in_ranges_from_the_fermi_level": {"−1.5 to 0 eV": 1.32, "−0.3 to 0 eV": 1.24, "0 to 0.3 eV": 0.84, "0 to 1.5 eV": 0.55}, "shares_at_the_fermi_level_percent": {"Nb 4d": 68, "Mo 4d": 9, "W 5d": 9, "the rest": 14}, "states_at_the_fermi_level_per_eV_per_atom_of_its_element": {"Nb 4d": 0.94, "W 5d": 0.72, "Mo 4d": 0.73}}, "ground_state": {"method": "r²SCAN", "program": "our DFT code", "energy_above_hull_meV_per_atom": 19, "magnetic_order": "none"}, "notes_on_the_results": {"notes": ["Within 1.5 eV of the Fermi level the density of states, per eV and atom and averaged over about 0.1 eV, is highest (1.74) at −0.45 eV. It stays above half of that from −2.08 to +0.13 eV, which reaches beyond those 1.5 eV. Within 1.5 eV of the Fermi level it is lowest (0.37) at +0.80 eV."]}, "run_times": {"this_property": ["Our DFT code, r²SCAN single point with density of states (8 atoms, 392 k-points, 2,366-point k-mesh for the density of states): 48 s on 16 vCPUs (Intel Xeon)."]}}